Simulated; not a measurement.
{"formula": "W3MoS8", "space_group": "P-6m2", "property": "point defect", "of": {"defect": "W vacancy", "site": ["W", "1a", 0, 0, 0]}, "method": {"name": "r²SCAN+rVV10 supercell at one k-point, searched from several starting structures in PBEsol, corrected for its size, and set against HSE06's band edges", "program": "VASP 6.6.1, with our DFT code for the band edges and the permittivity, and pydefect 0.10.1 for the correction", "known_error": "This sort of defect wasn't checked systematically, but donors' levels deeper than 0.1 eV were 0.4 eV from measured ones on average, and anion vacancies' 0.6 eV; formation energies were 0.5 eV off for Schottky and Frenkel pairs, nearly all in halides, and a like calculation of neutral oxygen vacancies was 0.8 eV off."}, "notes": ["Each charge's spin was chosen at a k-point that splits degenerate levels, and in PBEsol unless another came close there, so a higher one may be the true one."], "caution": "Some of these results are doubtful; see the notes after them.", "structure": {"cell": {"a": 3.171, "c": 24.954}, "sites": [["W", "1a", 0, 0, 0], ["W", "2h", "1/3", "2/3", 0.2503], ["Mo", "1b", 0, 0, 0.5], ["S", "2g", 0, 0, 0.1876], ["S", "2g", 0, 0, 0.3129], ["S", "2h", "1/3", "2/3", 0.0626], ["S", "2h", "1/3", "2/3", 0.4376]], "relaxed_in": "r²SCAN+rVV10", "starting_structure": "a calculated one from the Alexandria database"}, "values": {"host_band_gap_eV": 1.31, "stable_charges": [0, -1, -2], "transition_levels": [{"charges": "0/-1", "above_valence_band_eV": 0.39, "below_conduction_band_eV": 0.92}, {"charges": "-1/-2", "above_valence_band_eV": 0.68, "below_conduction_band_eV": 0.63}], "formation_energy_with_fermi_level_at_valence_band_top_eV": {"0": 4.09, "-1": 4.48, "-2": 5.16}, "formation_energy_with_fermi_level_in_mid_gap_eV": 3.82, "growth_for_these_energies": {"favours_the_defect": "most", "chemical_potentials_from_elements_at_0_K_eV": {"W": -2.75}, "in_equilibrium_with": ["elemental S", "solid MoS₂ from the Materials Project"]}, "opposite_growth": {"chemical_potentials_from_elements_at_0_K_eV": {"W": 0.0}, "in_equilibrium_with": ["elemental W"], "adds_to_formation_energy_eV": 2.75}, "capture_of_a_carrier": {"charge_before": -2, "captures": "hole", "zero_phonon_line_eV": 0.68, "relaxation_energy_eV": 0.05, "mean_phonon_energy_meV": null, "huang_rhys_factor": null, "classical_barrier_to_nonradiative_capture_eV": null, "emission_peak_if_radiative_eV": 0.63, "emission_width_at_300_K_eV": 0.12}}, "ground_state": {"method": "r²SCAN+rVV10", "program": "our DFT code", "energy_above_hull_meV_per_atom": 0, "magnetic_order": "none"}, "notes_on_the_results": {"notes": ["Charges from +2 to −4 were calculated, in a supercell of 108 atoms whose images lie 9.5 Å apart. There, at one mean-value k-point, away from Γ, VASP relaxed 35 defect structures with PBEsol, and then, with r²SCAN+rVV10, the best at each charge that the defect held. A relaxation stops, often at its first step in the second functional, once it is predicted to gain under 4 meV more in the first or 8 meV in the second, and that gain is counted. One that runs out of steps may have up to 50 meV left. The size correction (after Kumagai and Oba) uses a static permittivity taken as 5.5 to 13.7 by axis. In our DFT code's perturbation theory with r²SCAN a polar vibration is too near zero in frequency to fix the permittivity, and that vibration is taken as real and very soft. Of two sites it is on the one that is lowest at a charge of −4, by 0.23 eV in PBEsol. Its other charges were started only there, and on another site its levels may differ.", "Aligned by the mean electrostatic potential, HSE06's valence-band top lies 0.24 eV below r²SCAN+rVV10's, and its conduction-band bottom 0.09 eV above r²SCAN+rVV10's, whose gap is 0.99 eV with the supercell's settings. These values leave out spin–orbit coupling, which narrows the ground state's gap by 0.02 eV. Unless it is said below, a deep level stays put while those edges move, so its depth changes by that edge's shift.", "At a charge of −2, its 6 nearest S (at first 2.41 Å away) move by under 0.05 Å on average. At a charge of −1, with one unpaired electron and 76% of the atoms' spin on four W, its 6 nearest S (at first 2.41 Å away) move by under 0.05 Å on average. At a charge of 0, its 6 nearest S (at first 2.41 Å away) move by under 0.05 Å on average.", "At a charge of −2 the defect can capture a hole from the valence-band top, which frees 0.68 eV. The atoms then move, by 1.8 amu^½ Å in mass-weighted distance, and give 0.05 eV to phonons, so the emission peaks at 0.63 eV. They relax too little within the cell for the phonons' energy to be told from noise, but by a classical estimate the band is 0.12 eV wide at half its height at 300 K. As it came, that energy is 26 meV, for a Huang–Rhys factor of 2.1, which is only for information. The two states' parabolas cross 1.8 eV up, which is the classical barrier to capture without light. Any error in HSE06's gap passes into these energies. With so little relaxation the barrier can't be told from noise either. In our tests in GaN, this method's emission peaks were 0.15 to 0.9 eV too low.", "At a charge of −2 or above, the vacancy's holes can bond the anions around it in many ways. So further starting structures brought those anions together, or moved one towards the empty site. The most promising new structures, if any, were also relaxed in r²SCAN+rVV10, and count where it finds them clearly lower. A still lower one isn't ruled out. The spin isn't settled, since with two unpaired electrons the charge of 0 lies only about 0.03 eV higher than with none; and with three unpaired electrons the charge of −1 lies only about 0.10 eV higher than with one. Not every starting structure settled in the search for a distortion that traps a hole at a charge of −2, so a lower state at a charge of −1 may have been missed.", "The remaining notes are on the crystal's structure and ground state.", "The crystal's relaxation began in space group P3m1 with 12 atoms in the primitive cell, and ended within 0.03 Å of the higher symmetry of space group P-6m2.", "At its size, the gap in r²SCAN+rVV10 is typically 20 to 40% too narrow, by our tests, and can be under half the real one."]}, "run_times": {"this_property": ["Our DFT code, r²SCAN single point, 2 runs (12 atoms): 5 s (49 k-points) and 11 s (288 k-points) on 4 vCPUs (AMD EPYC).", "Our DFT code, r²SCAN single point with band energies (12 atoms, 200 k-points, bands at 91 k-points): 14 s on 16 vCPUs (AMD EPYC).", "Our DFT code, r²SCAN single point with band energies, 2 runs (12 atoms): 11 s (200 k-points, bands at 13 k-points) and 15 s (162 k-points, bands at 4 k-points) on 4 vCPUs (AMD EPYC).", "Our DFT code, HSE06 single point with band energies (12 atoms, 162 k-points, bands at 1 k-point): 70 s on 16 vCPUs (AMD EPYC).", "Our DFT code, HSE06 single point (12 atoms, 162 k-points): 68 s on 16 vCPUs (AMD EPYC).", "Our DFT code, r²SCAN DFPT Γ-point phonons, permittivity and Born charges with their ground state (12 atoms, 162 k-points, further k-points of its own for the field's response): 60 s on 16 vCPUs (AMD EPYC).", "pydefect, finite-size charge corrections, 30 runs: 2 to 5 s each on 4 vCPUs, summing to 79 s.", "Its runs, timed or not, include those on the perfect crystal, and any on an element, but not those behind its hull of competing phases."]}}